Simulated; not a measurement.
{"formula": "Li2SrNpF8", "space_group": "C2", "property": "effective masses", "method": {"name": "r²SCAN without spin–orbit coupling or phonons, as the bare bands' conductivity masses, averaged over each edge's carriers at 300 K", "program": "The DFT code and BoltzTraP2 26.3.1"}, "notes": ["A carrier's mass is the harmonic mean over directions.", "The distance to the next band is the least at one k-point, among the states within 0.1 eV of the edge.", "A density-of-states mass is that of one band with both spins which would hold as many carriers.", "The moments are held in their order, which a real crystal may have lost at 300 K. Another order, even of nearly the same energy, can halve or double a heavy mass.", "Values are capped at 50 mₑ. A heavier mass is only rough, and the interpolation's noise can make it far too light.", "In reality an actinide's 5f bands are much changed by spin–orbit coupling and by correlation, which are left out, so the figures for any edge that is made of them are only a rough guide.", "Coordinates of k are in the reciprocal axes of the conventional cell.", "The remaining notes are on the crystal's structure and ground state.", "A partly filled 5f shell has several states in r²SCAN, and a calculation can end in one that is up to 0.1 eV per atom above the lowest, with another gap and another ranking of the magnetic orders.", "The ground state's moments on neptunium are the spins alone, without the orbital moments that spin–orbit coupling brings. The real moments on neptunium, and their order, may be quite different, or they may vanish.", "r²SCAN puts the filled 5f levels of neptunium too high and the empty ones too low, so the real gap may be much wider than r²SCAN's, as it was by 1.5 to 2 eV in our tests of three dioxides.", "With spin–orbit coupling a gap in r²SCAN is usually too narrow, so it needn't be nearer the real one than the gap without.", "r²SCAN can choose the wrong magnetic order, or give one to a crystal that really has none."], "caution": "Some of these results are doubtful; see the notes after them.", "structure": {"cell": {"a": 7.388, "b": 11.366, "c": 5.216, "beta": 134.09}, "sites": [["Li", "2a", 0, 0, 0], ["Li", "2b", 0, 0.2355, 0.5], ["Sr", "2a", 0, 0.4928, 0], ["Np", "2b", 0, 0.7462, 0.5], ["F", "4c", 0.1363, 0.904, 0.8651], ["F", "4c", 0.1646, 0.3129, 0.3865], ["F", "4c", 0.2258, 0.5824, 0.5811], ["F", "4c", 0.2241, 0.6684, 0.0513]], "relaxed_in": "r²SCAN", "starting_structure": "a calculated one from the Alexandria database"}, "values": {"electron_mass_mₑ": "over 50", "electron_masses_by_direction_mₑ": {"at 19° from a": "over 50", "at 19° from the normal to the ab plane": "over 50", "along b": "over 50"}, "electron_density_of_states_mass_mₑ": 31, "effective_density_of_conduction_states_at_300_K_per_cm3": 4.3e+21, "conduction_bottom_at": "zone-boundary point k = (0.5, 0.5, 0)", "distance_to_the_next_conduction_band_of_its_spin_eV": 0.12, "distance_to_the_conduction_bottom_of_the_other_spin_eV": 0.84, "hole_mass_mₑ": "over 50", "hole_masses_by_direction_mₑ": {"at 7° from the normal to the ab plane": "over 50", "along b": "over 50", "at 7° from a": "over 50"}, "hole_density_of_states_mass_mₑ": 23, "effective_density_of_valence_states_at_300_K_per_cm3": 2.8e+21, "valence_top_at": "zone-boundary point k = (1, 0, −0.5)", "distance_to_the_next_valence_band_of_its_spin_eV": 0.08, "distance_to_the_valence_top_of_the_other_spin_eV": 2.7}, "ground_state": {"method": "r²SCAN", "program": "dft", "energy_above_hull_meV_per_atom": 8, "magnetic_order": "ferromagnetic", "kind_of_order_is_decided_in_this_method": false}, "notes_on_the_results": {"notes": ["The conduction band comes within 0.02 eV of its bottom at the zone-boundary point k = (1, 0, −0.5) too.", "Electrons, whose edge lies at the zone-boundary point k = (0.5, 0.5, 0): 280 mₑ at 19° from a, 1200 at 19° from the normal to the ab plane and 2700 along b, with a harmonic mean of 630. Their band comes within 0.02 eV of that edge at the zone-boundary point k = (1, 0, −0.5), where the gap counts as direct. Their density-of-states mass, that of one band with both spins which would hold as many carriers as all their valleys do, is 30.8 mₑ. At the edge's own wavevector, the next band of its spin lies 0.15 eV higher. Among the states within 0.1 eV of the edge, that vertical distance falls to about 0.12 eV. The other spin's edge lies about 0.84 eV higher.", "Holes, whose edge lies at the zone-boundary point k = (1, 0, −0.5): 130 mₑ at 7° from the normal to the ab plane, 160 along b and 850 at 7° from a, with a harmonic mean of 200. Their density-of-states mass, that of one band with both spins which would hold as many carriers as all their valleys do, is 23.1 mₑ. At the edge's own wavevector, the next band of its spin lies 0.15 eV lower. Among the states within 0.1 eV of the edge, that vertical distance falls to about 0.08 eV. The other spin's edge lies about 2.70 eV lower.", "The gap of these bands, 1.72 eV, is well under HSE06's, 4.06, so their edges may be other states than the real ones, or have other shapes.", "The remaining notes are on the crystal's structure and ground state.", "The magnetic order is undecided, since the lowest states are too close to rank with confidence."], "on_the_method": {"known_error": "We have no test on magnets or on bands as narrow as its electrons' and holes', whose masses depend strongly on the functional, and whose real carriers often hop as small polarons."}}, "run_times": {"this_property": ["r²SCAN single point with band energies, 4 runs (12 atoms, 256 k-points, spin-polarised): from 46 s (bands at 103 k-points) to 66 s (bands at 320 k-points) on 16 vCPUs, summing to 3.9 min.", "BoltzTraP2, band interpolation and Boltzmann transport (12 atoms, 6 bands, 103 irreducible k-points): 6 s on 4 vCPUs (AMD EPYC).", "Together these used 63 vCPU-minutes."]}}